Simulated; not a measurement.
{"formula": "Hf3Ni3As4", "space_group": "I-43d", "property": "Bader charges", "method": {"name": "r²SCAN, with Bader's analysis of the density", "program": "our DFT code", "known_error": "In our tests on over 100 crystals, our DFT code's and VASP's mean charges of an element differed by 0.01 e in the median, and by about 0.3 e at most, in perchlorates, where our DFT code's match a calculation with all the electrons."}, "notes": ["A Bader charge is not an oxidation state: in a salt it's usually smaller, and in an alloy it also counts how the atoms share the space.", "Our own script averages the atoms' charges, and gives any maximum of the density on a bond between two like atoms of a non-metal or metalloid to those atoms.", "The values leave out spin–orbit coupling."], "structure": {"cell": {"a": 8.585}, "sites": [["Hf", "12a", 0.375, 0, 0.25], ["Ni", "12b", 0.875, 0, 0.25], ["As", "16c", 0.0802, 0.0802, 0.0802]], "relaxed_in": "r²SCAN", "starting_structure": "a calculated one from the Alexandria database"}, "values": {"mean_charges_e": {"Hf": 1.79, "Ni": -0.61, "As": -0.89}, "mean_basin_volumes_Å3": {"Hf": 13.4, "Ni": 12.9, "As": 19.8}}, "ground_state": {"method": "r²SCAN", "program": "our DFT code", "energy_above_hull_meV_per_atom": 0, "magnetic_order": "none"}, "notes_on_the_results": {"notes": ["The remaining notes are on the crystal's structure and ground state.", "At its size, the gap in r²SCAN is typically 20 to 40% too narrow, by our tests, and can be under half the real one."]}, "run_times": {"this_property": ["Our DFT code, r²SCAN single point with Bader charges (20 atoms, 5×5×5 k-mesh): 57 s on 4 vCPUs (AMD EPYC)."]}}